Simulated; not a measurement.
{"formula": "Y2Ru3Ga", "space_group": "R-3m", "property": "magnetic ground state among collinear orders", "method": {"name": "r²SCAN", "program": "dft", "known_error": "On metals with no moment on V to Ni or in an f shell in our tests, it told rightly whether a magnet has a net moment or is an antiferromagnet in 4 of 7, gave moments to 7 of 18 that have no magnetic order, and made weak magnets' moments several times too large. Its competing phases and elements may have used any of our builds. Put on one zero, their energies agreed within 0.13 meV per atom in nine of ten, but about one magnetic run in fifty ended in another state."}, "notes": ["The moments are spins alone, and a site's is that within a sphere whose radius is about 0.4 of its atom's shortest bond.", "The polarisation is averaged over about 0.1 eV.", "r²SCAN can give a metal moments that are too large, or that the real one lacks, and can choose the wrong order."], "caution": "Some of these results are doubtful; see the notes after them.", "structure": {"cell": {"a": 5.404, "c": 12.753}, "sites": [["Y", "6c", 0, 0, 0.3759], ["Ru", "9d", 0.5, 0, 0.5], ["Ga", "3a", 0, 0, 0]], "relaxed_in": "r²SCAN", "starting_structure": "a calculated one from the Alexandria database"}, "values": {"magnetic_order": "ferromagnetic", "kind_of_order_is_decided_in_this_method": false, "net_moment_μB_per_formula_unit": 1.99, "magnetisation_T": 0.22, "site_moments_μB": {"Y": -0.15, "Ru": 0.85}, "spin_polarisation_at_fermi_level_percent": 15, "list_of_orders": [{"order": "parallel spins", "energy_meV_per_magnetic_atom": 0}, {"order": "spins opposed in all of the Ru–Ru pairs at 4.53 Å, none at 4.68 Å and all at 5.27 Å", "energy_meV_per_magnetic_atom": 6.1}, {"order": "spins opposed in half of the Ru–Ru pairs at 4.53 Å, all at 4.68 Å and half at 5.27 Å (0.6 μB on only 2/3 of the Ru)", "energy_meV_per_magnetic_atom": 63}, {"order": "spins opposed in none of the Ru–Ru pairs at 4.53 Å, all at 4.68 Å and 1/3 at 5.27 Å (0.6 μB on only 2/3 of the Ru)", "energy_meV_per_magnetic_atom": 63}]}, "ground_state": {"method": "r²SCAN", "program": "dft", "energy_above_hull_meV_per_atom": 2}, "notes_on_the_results": {"notes": ["By their coarse meshes of k-points, the list's energies can be several meV off.", "The magnetic order is undecided, since the lowest states are too close to rank with confidence. One of them has opposed spins and no net moment, and the values are for another.", "This is the lowest state found from ten collinear starts. The list's distances and energies, per Ru, are from rougher runs with fewer k-points, on the structure relaxed from parallel spins. With the two compared states relaxed and with the full k-points, the best other state lies 3.1 meV per Ru higher. The list leaves out further states, from +64 up.", "The ground state leaves out spin–orbit coupling, which is strong on Ru, and can change or remove the moments, and with them the order and any gap."]}}